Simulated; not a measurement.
{"title": "HCl splitting its H–Cl bond, from starts over GaCl and O, on bare β-Ga₂O₃(010) (after 1 HCl)", "sort": "a cation's further halogenation", "process": "chemical etching, by neutral molecules or atoms in a vacuum, with no ions, light or solvent", "equation": "*GaCl + HCl(g) → *GaCl–Cl + H (on 1 O)", "notation": "A star marks an atom that is bound to the rest of the solid, a dot a dangling bond, and (g) one molecule or atom in the gas. A cation is written with every halogen that touches it, shared ones included, and without its other anions, so that isn't its valence.", "surface": "bare β-Ga₂O₃(010). The surface had already been through *Ga + *O + HCl(g) → *Ga–Cl + *O–H. Each earlier step gave the lowest such product that a search found, whatever its barrier.", "molecules": ["HCl, hydrogen chloride"], "series": [{"series": "A molecule parts over two of the surface's atoms (the etchant: HCl; the proton's relay: none; the earlier steps: 1 × HCl on one cation; the atoms to which its halves are drawn: a cation and O)", "what_changes": "the surface and its site", "here": "bare β-Ga₂O₃(010); Ga and O"}, {"series": "A molecule parts over two of the surface's atoms (the etchant: HCl; the proton's relay: none; the surface: bare β-Ga₂O₃(010); the atoms to which its halves are drawn: Ga and O; the earlier steps' gas: HCl)", "what_changes": "the number of earlier steps on that atom", "here": "1"}, {"series": "A molecule parts over two of the surface's atoms (the etchant: HX; the proton's relay: none; the surface: bare β-Ga₂O₃(010); the earlier steps: 1 × HX on one Ga; the atoms to which its halves are drawn: Ga and O)", "what_changes": "the halogen X", "here": "Cl"}], "method": {"slab": "The slab was cut from the bulk crystal, with 6 planes, of which the lowest 2 are held. Its back is bare and relaxed. For this record DFT relaxed all but the 40 held atoms of the slab's 122 (Ga₄₈HO₇₂Cl), in a periodic cell of 11.59 by 12.21 Å at 104° (1.37 nm²) that is 25 Å high. The cell's sides and the held atoms' places were set beforehand, with our DFT code, another plane-wave PAW code.", "dft": "Plane-wave PAW DFT in VASP 6.6.1, with a cutoff of 500 eV, the Γ point alone, Gaussian smearing of 0.01 eV and a dipole correction. Each gas is one molecule in a box, at the same cutoff. The PAW datasets are VASP's Cl_h, Ga_d, H_GW and O_GW_new, whose projectors are applied in real space on slabs. Structures were converged on r²SCAN+rVV10's own forces, to 0.03 eV/Å unless a doubt says otherwise, by our optimiser, in which a learned potential only chooses the next point. Each energy is then a single point from a fresh start, with its total moment held at a whole number. Where a closed shell on a slab had orbitals that polarise easily, or a narrow gap, a start with opposed moments was tried too, and a triplet if that won, if the gap was narrow or, in r²SCAN+rVV10, if one atom had filled and empty levels close together. A molecule with a small gap was tried at other total moments. Other methods began from r²SCAN+rVV10's moments, and on a slab kept an open shell's total. The lowest state is given, and that search can miss a lower one. The values in HSE06-D3(BJ), rev-vdW-DF2 and RPBE are such single points on r²SCAN+rVV10's structures, and not those methods' own minima or saddles. RPBE has no dispersion term, so can put a state that dispersion binds, as it does a large adsorbed molecule, far too high. Short launches in RPBE start each run, seed its spins, and print the charges of r²SCAN+rVV10's orbitals, which they then hold still. Their energies and forces, of which VASP can warn, aren't used. HSE06's exact exchange is on VASP's coarser grid (PRECFOCK = Fast), which by an estimate puts about 1% of such cases off by 0.02 to 0.05 eV, or over 10% of a small value.", "search": "Paths were searched with the potential PET-MAD (PET-MAD-S 1.6, learned from r²SCAN without spin), with D3(BJ) added. From 7 choices of reacting atoms it relaxed 80 poses with the bonds half made, tried to climb from 16 of them to saddles, and drove the bonds from 26 other starts, and found 0 paths. The choices were of these sorts: over two bonded atoms; over two atoms that aren't bonded. 2 of the lowest paths were then tried in DFT. A path, or another reaction altogether, may exist. Beside those counts, a second search from 36 new starts, with another learned potential, offered DFT two further paths.", "zero_point_terms": "They are harmonic, from the vibrations of 9 atoms at and around the reacting bonds, with all the others held. DFT's are from central differences of 0.03 Å, which soften the turning of an X–H, so that a free H₂'s or HF's reads up to about 200i cm⁻¹. "}, "known_errors": ["This sort of step hasn't been checked against measurements. Where 17 saddles from the same search were set against experiments, mostly for small molecules on silicon and metals, r²SCAN+rVV10's energy from the gas was off by 0.38 eV on average (70% of their mean size), and too low in 16. These checks, and any counts of repeated searches, are from calculations in our DFT code, another code. The quickest 26 of 28 steps that were searched afresh in both codes had the same sort of outcome, though in one a search found only a part of the path. Their r²SCAN+rVV10 barriers and other energies differed by a mean 0.018 eV (under 2%), and by at most 0.05 eV but for two reaction energies (0.13 and 0.28 eV), whose searches probably found different products. The other 2 weren't compared.", "In a random 44 steps with a whole barrier, a harder search from another seed moved that by a mean 0.04 eV (3%), and lowered no highest saddle by over 0.05 eV, but in two it found only a barrier 0.3 or 0.5 eV (5 or 48%) higher. Of eight with a partial or stray path, it lowered one by 1.05 eV (75% of those barriers' mean). Of 11 with no barrier, it gave a saddle in one. ", "Energies are electronic ones, extrapolated to no smearing, with no zero-point, thermal or entropy terms and no spin–orbit coupling. They hold for this slab and coverage, and the slab's size wasn't varied for this case.", "A surface that earlier steps prepared may not be in its lowest form. "], "doubts": ["Some of these results are doubtful; see the notes after them."], "reacting_bonds": {"mechanism_searched": "The molecule's Cl goes to Ga. Its H is drawn towards O, but may end elsewhere.", "where_the_product's_search_began": "over two bonded atoms", "bonds_to_form": ["Ga105–Cl123"], "bonds_to_break": ["Cl123–H124"], "pairs_that_the_search_drew_together": ["O91–H124"], "bonds_free_to_break_or_stay": ["Ga105–O91"]}, "outcome": "No path for this step was found, so the barrier is unknown. The search ended thus: “A fragment took another site first.” The product is the lowest that a separate search with the potential found, relaxed by DFT.", "values": [{"quantity": "barrier", "definition": "No path was found.", "eV": null}, {"quantity": "reaction energy", "definition": "The energy of the surface after the step less that of the reactants apart. It's negative where the step releases energy. In the surface after the step H124 lies 1.9 Å under Ga105, where it may not get directly from the gas.", "eV": {"r²SCAN+rVV10": -1.84, "HSE06-D3(BJ)": -1.9, "rev-vdW-DF2": -1.66, "RPBE": -1.44}, "agreement": "The slab's 3 methods with dispersion agree on the sign, and span 0.24 eV, or 13% of r²SCAN+rVV10's value. RPBE, without dispersion, has the same sign as r²SCAN+rVV10.", "zero_point_term_to_add_eV": {"r²SCAN+rVV10": 0.15}}], "states": {"about": "All of these are r²SCAN+rVV10's, unless a key names another method. An atom's number is its place in the cell, and a bonded neighbour is any atom within about 1.3 times the sum of the covalent radii, which at a saddle can be a mere contact. Energies count from the surface before the step, with any arriving gas far away. Stiff vibrations are the harmonic ones above 1300 cm⁻¹, of the atoms around the reacting bonds alone. A slab's gap and edges are those of the whole thin slab at its k-points, surface states and underside included, so they aren't the material's own. Where a molecule has no bound empty level, its LUMO is a state of its box. The dipole is the whole cell's, and is positive where its positive end is on top. Bader's charges are from VASP's smooth valence density, in basins that critic2 found, and in tests lay up to 0.23 e from those of our DFT code (about 6% of Si's, and 10% of H's). ", "in_order": [{"state": "the surface before the step", "is": "a minimum", "lengths_Å": {"Ga105–O91": 1.9}, "bonded_neighbours_Å": {"O91": "Ga84 1.85, Ga105 1.90, Ga65 1.97", "Ga105": "O119 1.78, O91 1.90, O95 1.97, Cl121 2.15"}, "bader_charges_e": {"O91": -1.29, "Ga105": 1.81}, "gap_eV": {"r²SCAN+rVV10": 1.86, "HSE06-D3(BJ)": 3.03}, "band_edges_from_the_vacuum_eV": {"r²SCAN+rVV10": {"highest_filled": -6.59, "lowest_empty": -4.73}, "HSE06-D3(BJ)": {"highest_filled": -7.38, "lowest_empty": -4.35}}, "dipole_e_Å": -0.17}, {"state": "the arriving gas", "is": "a molecule of HCl", "lengths_Å": {"Cl123–H124": 1.28}, "stiff_vibrations_per_cm": [2979], "bonded_neighbours_Å": {"Cl123": "H124 1.28", "H124": "Cl123 1.28"}, "bader_charges_e": {"Cl123": -0.3, "H124": 0.3}, "homo_lumo_gap_eV": {"r²SCAN+rVV10": 7.79, "HSE06-D3(BJ)": 8.3}}, {"state": "the surface after the step", "is": "a minimum", "energy_eV": -1.84, "lengths_Å": {"Ga105–Cl123": 2.12, "Cl123–H124": 3.86, "O91–H124": 0.99, "Ga105–O91": 4.05}, "stiff_vibrations_per_cm": [3288], "bonded_neighbours_Å": {"O91": "H124 0.99, Ga84 1.87, Ga65 2.02", "Ga105": "O119 1.79, O117 1.88, Cl123 2.12, Cl121 2.31", "Cl123": "Ga105 2.12", "H124": "O91 0.99"}, "bader_charges_e": {"O91": -1.3, "Ga105": 1.76, "Cl123": -0.57, "H124": 0.66, "sum over the atoms from the gas": 0.09}, "gap_eV": {"r²SCAN+rVV10": 1.9, "HSE06-D3(BJ)": 3.08}, "band_edges_from_the_vacuum_eV": {"r²SCAN+rVV10": {"highest_filled": -6.51, "lowest_empty": -4.61}, "HSE06-D3(BJ)": {"highest_filled": -7.32, "lowest_empty": -4.23}}, "dipole_e_Å": -0.08, "other_bonds_since_the_reactants": "Ga105–O117 and Ga107–Cl121 formed, and O95–Ga105 parted"}]}, "structures": {"about": "Positions in Å of the reacting groups and the atoms that hold them, with the vacuum along +z. The minima and saddles are r²SCAN+rVV10's. The slab is periodic in its plane, so two bonded atoms may be printed a cell apart.", "the surface before the step": "Ga65 3.04 4.06 10.64; Ga84 5.78 4.94 12.39; O91 4.20 4.00 12.23; O95 1.58 3.86 12.30; Ga105 2.95 4.39 13.60; O117 0.00 6.02 13.82; O119 2.88 6.16 13.83; Cl121 3.02 3.17 15.37", "the surface after the step": "Ga65 2.99 4.06 10.68; Ga84 5.88 5.01 12.40; O91 4.29 4.03 12.22; O95 1.60 3.83 12.08; Ga105 1.69 5.69 14.84; O117 0.20 5.92 13.71; O119 3.11 5.92 13.79; Cl121 1.08 7.74 15.72; Cl123 1.71 4.08 16.23; H124 3.73 4.41 12.95"}, "notes_on_the_results": {"doubts": ["One of the potential's lowest adsorbed complexes reacted as DFT relaxed it, by this step or another, so there may be a way with no barrier."]}, "run_times": ["search for the lowest product with the learned potential PET-MAD and D3(BJ), 3 runs (122 to 124 atoms): 383 to 570 s each on 16 vCPUs (AMD EPYC).", "r²SCAN+rVV10 relaxation in VASP, with the learned potential PET-MAD choosing the steps, 11 runs (120 to 124 atoms): 803 to 5,562 s each on 32 vCPUs (AMD EPYC, Intel Xeon).", "r²SCAN+rVV10 single point in VASP, after a rough start in RPBE, 13 runs (120 to 124 atoms): 551 to 1,171 s each on 32 vCPUs (AMD EPYC, Intel Xeon).", "r²SCAN+rVV10 relaxation of a molecule in VASP, with the learned potential PET-MAD choosing the steps (2 atoms): 57 s on 8 vCPUs (AMD EPYC).", "r²SCAN+rVV10 single point of a molecule in VASP, after a rough start in RPBE (2 atoms): 91 s on 8 vCPUs (AMD EPYC).", "relaxations with the learned potential PET-MAD and D3(BJ) (122 atoms): 197 s on 8 vCPUs (Intel Xeon).", "search for the step's paths with the learned potential PET-MAD and D3(BJ), 2 runs (124 atoms): 7,280 to 7,306 s each on 16 vCPUs (AMD EPYC, Intel Xeon).", "starts for a second search with the learned potential PET-MAD and D3(BJ), 2 runs (124 atoms): 273 to 310 s each on 8 vCPUs (AMD EPYC, Intel Xeon).", "searches for saddles and their ends with a learned potential, and not DFT, 2 runs (124 atoms): 151 to 157 s each on one shared H100.", "single points on a second search's paths with the learned potential PET-MAD and D3(BJ), 2 runs (124 atoms): 138 to 150 s each on 4 vCPUs (Intel Xeon).", "r²SCAN+rVV10 search for saddles and their ends in VASP, with the learned potential PET-MAD choosing the steps, 2 runs (124 atoms): 18,571 to 32,271 s each on 32 vCPUs (AMD EPYC).", "rev-vdW-DF2 single point of a molecule in VASP, after a rough start in RPBE (2 atoms): 48 s on 8 vCPUs (AMD EPYC).", "RPBE single point of a molecule in VASP, after a rough start in RPBE (2 atoms): 26 s on 8 vCPUs (AMD EPYC).", "HSE06-D3(BJ) single point of a molecule in VASP, after a rough start in RPBE (2 atoms): 37 s on 8 vCPUs (AMD EPYC).", "rev-vdW-DF2 single point in VASP, after a rough start in RPBE, 4 runs (122 to 124 atoms): 429 to 1,616 s each on 16 vCPUs (AMD EPYC, Intel Xeon).", "RPBE single point in VASP, after a rough start in RPBE, 4 runs (122 to 124 atoms): 464 to 532 s each on 16 vCPUs (AMD EPYC, Intel Xeon).", "HSE06-D3(BJ) single point in VASP, after a rough start in RPBE, 4 runs (122 to 124 atoms): 1,097 to 1,681 s each on 32 vCPUs (AMD EPYC, Intel Xeon).", "r²SCAN+rVV10 force constants by finite differences in VASP, 4 runs (122 to 124 atoms): 6,834 to 17,078 s each on 32 vCPUs (AMD EPYC, Intel Xeon).", "r²SCAN+rVV10 force constants by finite differences in VASP (2 atoms): 359 s on 8 vCPUs (AMD EPYC)."]}